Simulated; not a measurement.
{"formula": "RbZn4(BO3)3", "space_group": "P2/c", "property": "dielectric response", "method": {"name": "r²SCAN perturbation theory, at 0 K", "program": "dft", "known_error": "In our tests against measurements, in r²SCAN, electronic permittivities of main-group and closed-shell compounds were typically 4% too high (65 crystals), and static ones under 20 were 4% off (85, mostly measured at room temperature)."}, "notes": ["The indices and the reflectance, at normal incidence, hold well below the gap and above the vibrations, and the polarisability is by Clausius and Mossotti's relation. A single permittivity is a mean over directions, and the single index and the reflectance follow from the mean electronic permittivity. The principal indices are listed lowest first, and the birefringence is their spread.", "Tensors have x along a and y in the plane of a and b, and a Born tensor is that of the atom at its site's listed position, with a row for each direction of the field. An element's sites are numbered in the structure's order.", "The listed frequencies are harmonic, at Γ and transverse, with each degenerate set given once. Stability away from Γ wasn't calculated.", "The remaining notes are on the crystal's structure and ground state.", "The gap in r²SCAN is typically 20 to 30% too narrow, by our tests."], "values": {"static_permittivity": 7.4, "electronic_permittivity": 2.8, "ionic_permittivity": 4.6, "refractive_index": 1.67, "principal_refractive_indices": [1.618, 1.698, 1.699], "birefringence": 0.082, "reflectance_below_the_gap": 0.063, "electronic_polarisability_Å3_per_formula_unit": 19.4, "static_permittivity_tensor": [[7.92, 0, -0.54], [0, 7.28, 0], [-0.54, 0, 6.99]], "electronic_permittivity_tensor": [[2.76, 0, 0.13], [0, 2.89, 0], [0.13, 0, 2.74]], "born_charges_e": [{"site": "Rb", "mean": 1.26, "tensor": [[1.14, 0, 0.08], [0, 1.24, 0], [0.1, 0, 1.41]]}, {"site": "Zn1", "mean": 2.04, "tensor": [[2.15, 0.02, 0.03], [0.05, 2.17, 0.05], [0.22, 0, 1.78]]}, {"site": "Zn2", "mean": 2.05, "tensor": [[2.03, -0.12, 0.02], [-0.13, 2.05, 0.09], [-0.11, 0.08, 2.08]]}, {"site": "B1", "mean": 2.15, "tensor": [[1.02, 0, 0.87], [0, 3.0, 0], [1.04, 0, 2.43]]}, {"site": "B2", "mean": 2.0, "tensor": [[1.93, -0.75, 1.16], [-0.5, 2.34, 0.49], [0.81, 0.49, 1.72]]}, {"site": "O1", "mean": -1.79, "tensor": [[-0.91, 0, -0.16], [0, -2.76, 0], [-0.1, 0, -1.71]]}, {"site": "O2", "mean": -1.67, "tensor": [[-2.22, 0.51, -0.53], [0.41, -1.39, 0.13], [-0.43, 0.09, -1.4]]}, {"site": "O3", "mean": -1.75, "tensor": [[-1.67, -0.5, 0.22], [-0.35, -2.15, 0.02], [0.25, 0.06, -1.42]]}, {"site": "O4", "mean": -1.7, "tensor": [[-1.47, 0.05, -0.66], [0.08, -1.9, -0.49], [-0.56, -0.46, -1.72]]}, {"site": "O5", "mean": -1.78, "tensor": [[-1.37, -0.03, -0.63], [-0.07, -1.87, -0.5], [-0.7, -0.52, -2.11]]}], "infrared_active_frequencies_cm-1": [48, 56, 61, 70, 89, 111, 112, 131, 137, 149, 149, 159, 159, 178, 180, 202, 207, 227, 239, 282, 298, 336, 351, 380, 395, 434, 434, 455, 491, 494, 599, 605, 670, 679, 685, 686, 703, 739, 742, 935, 935, 966, 1179, 1193, 1262, 1286, 1381, 1403], "permittivity_that_each_adds": [0.04, 0.91, 0.25, 0.05, 0.17, 0.07, 0.17, 0.0, 0.09, 0.05, 0.36, 0.2, 0.05, 0.03, 0.42, 0.01, 0.02, 0.05, 0.21, 0.29, 0.06, 0.05, 0.03, 0.14, 0.13, 0.12, 0.07, 0.05, 0.01, 0.0, 0.0, 0.0, 0.01, 0.01, 0.01, 0.01, 0.05, 0.02, 0.01, 0.01, 0.0, 0.0, 0.04, 0.15, 0.03, 0.1, 0.06, 0.0], "other_optical_frequencies_cm-1": [46, 53, 63, 66, 85, 94, 95, 97, 108, 109, 123, 123, 141, 144, 153, 162, 171, 193, 219, 229, 235, 248, 263, 272, 342, 348, 390, 391, 429, 430, 452, 480, 492, 608, 609, 669, 679, 690, 690, 710, 751, 753, 938, 938, 965, 1156, 1156, 1253, 1319, 1355, 1356], "highest_polar_longitudinal_frequency_cm-1": 1450}, "structure": {"cell": {"a": 6.854, "b": 5, "c": 12.696, "beta": 92.46}, "sites": [["Rb", "2e", 0, 0.2289, 0.25], ["Zn", "4g", 0.209, 0.3348, 0.5609], ["Zn", "4g", 0.487, 0.1494, 0.1246], ["B", "2f", 0.5, 0.6538, 0.25], ["B", "4g", 0.1897, 0.1531, 0.9535], ["O", "2f", 0.5, 0.3773, 0.25], ["O", "4g", 0.0436, 0.2525, 0.8914], ["O", "4g", 0.2628, 0.1057, 0.4381], ["O", "4g", 0.2737, 0.2956, 0.0378], ["O", "4g", 0.4065, 0.2087, 0.669]], "relaxed_in": "r²SCAN", "starting_structure": "a measured one from the Crystallography Open Database"}, "ground_state": {"method": "r²SCAN", "program": "dft", "energy_above_hull_meV_per_atom": 4, "magnetic_order": "none"}, "notes_on_the_results": {"notes": ["Of the 4.60 that the ions add to the mean permittivity, 0.91 comes from the vibration at 56 cm⁻¹ (kinetic energy 77% Rb and 13% O) and 0.42 from that at 180 cm⁻¹ (50% O and 40% Zn). The polar vibrations' mean frequency, weighted by what each adds and taken over inverse squares, is 99 cm⁻¹.", "The lowest optical vibration's kinetic energy is 77% Rb and 12% O, and the highest one's 71% B and 29% O.", "The structure's symmetry forbids piezoelectricity."]}, "run_times": {"this_property": ["r²SCAN DFPT Γ-point phonons, permittivity and Born charges with their ground state (34 atoms, 24 k-points, further k-points of its own for the field's response): 3.3 min on 16 vCPUs (Intel Xeon)."]}}